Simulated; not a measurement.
{"formula": "K3AlO3", "space_group": "C2/m", "property": "relaxed structure and formation energy", "method": {"name": "r²SCAN", "program": "dft", "known_error": "On oxides and halides in our tests, it missed measured formation enthalpies by 0.07 eV per atom and volumes by 1% on average. Its competing phases and elements may have used any of our builds. Put on one zero, their energies agreed within 0.13 meV per atom in nine of ten, but about one magnetic run in fifty ended in another state."}, "notes": ["A learned potential took the relaxation's first steps, and DFT finished it. No distortion of lower symmetry was looked for, except any that an order of spins or orbitals brings, so the crystal may be unstable against one.", "The hull is built from a list of measured and predicted phases of these elements, in the same method. Most of those were relaxed by a learned potential and then loosely by DFT, which in a few left the potential's cell as it was.", "A label such as K1 counts that element's sites, in the structure's order.", "The formation energy is relative to bcc K, fcc Al and O₂ molecules.", "The gap in r²SCAN is typically 20 to 30% too narrow, by our tests."], "caution": "Some of these results are doubtful; see the notes after them.", "structure": {"cell": {"a": 6.977, "b": 10.969, "c": 6.433, "beta": 102.7}, "sites": [["K", "4g", 0, 0.1952, 0], ["K", "4h", 0, 0.2659, 0.5], ["K", "4i", 0.3718, 0, 0.1472], ["Al", "4i", 0.1623, 0, 0.6455], ["O", "4i", 0.0993, 0, 0.3541], ["O", "8j", 0.2171, 0.3687, 0.2378]], "relaxed_in": "r²SCAN", "before_relaxation": {"source": "a calculated one from the Materials Project", "space_group": "C2/m", "cell": {"a": 6.97, "b": 10.973, "c": 6.459, "beta": 102.66}, "sites": [["K", "4g", 0, 0.1963, 0], ["K", "4h", 0, 0.266, 0.5], ["K", "4i", 0.3715, 0, 0.1469], ["Al", "4i", 0.1617, 0, 0.6461], ["O", "4i", 0.1007, 0, 0.3561], ["O", "8j", 0.2179, 0.3688, 0.237]]}}, "values": {"formation_energy_eV_per_atom": -2.172, "energy_above_hull_meV_per_atom": 0, "cohesive_energy_eV_per_atom": 4.27, "band_gap_eV": 3.65, "gap_is_direct": false, "least_direct_gap_eV": 3.67, "density_g_per_cm3": 2.66, "volume_Å3_per_atom": 17.15, "magnetic_order": "none", "dimensions_of_bonding": 3, "is_polar": false, "nearest_neighbours_Å": {"Al–O": 1.75, "K–O": 2.55}, "neighbours": {"K1": "6 O (2 at 2.69, 2 at 2.84 and 2 at 3.09 Å)", "K2": "6 O (2 at 2.73, 2 at 2.74 and 2 at 3.19 Å) and 2 Al at 3.19 Å [2 more O at 3.76 Å]", "K3": "5 O (1 at 2.55, 2 at 2.76 and 2 at 2.81 Å)", "Al": "4 O (2 at 1.75 and 2 at 1.83 Å) [AlO₄ tetrahedron, angles 89 to 115°]", "O1": "2 Al at 1.83 Å (91° apart) and 5 K (1 at 2.55, 2 at 3.09 and 2 at 3.19 Å)", "O2": "1 Al at 1.75 Å and 6 K at 2.69 to 2.84 Å"}, "shortest_distances_of_other_pairs_Å": {"Al–Al": 2.6, "K–K": 2.88}, "lowest_mixture_of_other_formulas": [{"formula": "K5AlO4", "space_group": "Pbca", "share_of_atoms": 0.714, "formation_energy_eV_per_atom": -1.888, "structure_is_by_analogy": true}, {"formula": "KAlO2", "space_group": "Pbca", "share_of_atoms": 0.286, "formation_energy_eV_per_atom": -2.811, "structure_is_from": "the Materials Project"}], "energy_above_that_mixture_meV_per_atom": -20}, "notes_on_the_results": {"notes": ["Through its 4 O, Al shares an edge with 1 Al. That count leaves out K.", "Learned potentials relaxed some other structures of this formula and put them higher, and DFT didn't calculate them, so one may still be lower. The nearest is in space group P2_1/c, and is estimated to lie about 30 meV per atom higher.", "The relaxed crystal is itself among the listed phases, one from the Materials Project, and the Materials Project or the COD lists a sample in its space group.", "No moments survive from a start with parallel spins.", "The band gap is indirect, from the zone-boundary point k = (0, 1, 0.5) to Γ. The least direct gap lies at Γ. Here k is in the reciprocal axes of the conventional cell."]}, "run_times": {"relaxation_and_ground_state": ["r²SCAN single point (14 atoms, 48 k-points, spin-polarised): 14 s on 4 vCPUs (AMD EPYC).", "r²SCAN single point (14 atoms, 180 k-points): 7 s on 16 vCPUs (AMD EPYC).", "r²SCAN relaxation (14 atoms, 48 k-points, 5 steps): 7 s on 16 vCPUs (AMD EPYC).", "r²SCAN single point with band energies (14 atoms, 48 k-points, bands at 76 k-points): 6 s on 16 vCPUs (AMD EPYC).", "r²SCAN single point with band energies (14 atoms, 48 k-points, bands at 10 k-points): 10 s on 4 vCPUs (AMD EPYC).", "Together these used 6.9 vCPU-minutes."]}}